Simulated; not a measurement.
{"formula": "Tl3AsSe3", "space_group": "R3m", "property": "electric field gradients and quadrupole couplings", "method": {"name": "r²SCAN+rVV10", "program": "dft", "known_error": "In our tests on 74 crystals, 83 quadrupole couplings of various elements lay typically 10% from the measured ones, and within 25% four times in five, though small ones can be far off."}, "notes": ["The gradients are for atoms at rest. Vzz is the tensor's principal value of largest size. A coupling is the size of eQVzz/h, for the isotope's tabulated quadrupole moment Q (Stone, IAEA, INDC(NDS)-0833, 2021).", "Spin–orbit coupling is left out, which can move the gradients at and beside Tl. In our tests it moved some heavy elements' by next to nothing, and Bi's in Bi₂Se₃ by over half.", "We haven't compared a gradient at Tl with measurement, so the known error doesn't cover it.", "The remaining notes are on the crystal's structure and ground state.", "Without spin–orbit coupling, a narrow gap in r²SCAN+rVV10 of a compound of Sb, Te, Hg or Tl can be too wide as well as too narrow."], "values": {"sites": {"Tl": {"Vzz_1e21_V_per_m2": -9.42, "asymmetry": 0.54}, "As": {"Vzz_1e21_V_per_m2": -15.4, "asymmetry": 0.0, "Vzz_axis": "along c", "isotope": "75As", "quadrupole_coupling_size_MHz": 115, "highest_NQR_line_MHz": 57.7}, "Se": {"Vzz_1e21_V_per_m2": 31.1, "asymmetry": 0.1}}}, "structure": {"cell": {"a": 9.901, "c": 7.114}, "sites": [["Tl", "9b", 0.1287, 0.8713, 0], ["As", "3a", 0, 0, 0.5905], ["Se", "9b", 0.1257, 0.8743, 0.4427]], "relaxed_in": "r²SCAN+rVV10", "starting_structure": "a calculated one from the Materials Project"}, "ground_state": {"method": "r²SCAN+rVV10", "program": "dft", "energy_above_hull_meV_per_atom": 0, "magnetic_order": "none"}, "notes_on_the_results": {"notes": ["By Löwdin's projections, As's p orbital along the axis of Vzz holds 1.15 electrons, and the two across it 0.88 each on average. These counts move charge from anions to cations, so they compare only between sites with like neighbours, and to about 0.03 electron. In our tests such counts followed large changes of a gradient, but not always those of about 10%."]}, "run_times": {"this_property": ["r²SCAN+rVV10 single point with electric field gradients (7 atoms, 6×6×6 k-mesh): 21 s on 4 vCPUs (AMD EPYC).", "r²SCAN+rVV10 single point (7 atoms, 6×6×6 k-mesh): 18 s on 4 vCPUs (AMD EPYC).", "Together these used 2.6 vCPU-minutes."]}}